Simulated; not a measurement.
{"formula": "K3PuCl6", "space_group": "R-3", "property": "relaxed structure and formation energy", "method": {"name": "r²SCAN+rVV10", "program": "dft", "known_error": "On compounds of Pa to Cm in our tests, with or without rVV10, it missed over 50 measured formation enthalpies by 0.07 to 0.08 eV per atom and 147 volumes by 2.2% on average."}, "notes": ["A learned potential took the relaxation's first steps, and DFT finished it. No distortion of lower symmetry was looked for, except any that an order of spins or orbitals brings, so the crystal may be unstable against one.", "The values with spin–orbit coupling rest on a further run, with no atom moved and the spins started along c. All the others leave it out. With Pa to Cm we haven't tested the coupling's effect on the formation energy against measurement, and it can differ much between functionals and between programs.", "The hull is built from a list of measured and predicted phases of these elements, in the same method. Most of those were relaxed by a learned potential and then loosely by DFT, which in a few left the potential's cell as it was.", "In our tests the cohesive energies of Th to Cm missed by up to 1 eV per atom.", "The density takes Pu's mass number as 244.", "A label such as Pu1 counts that element's sites, in the structure's order.", "The formation energy is relative to bcc K, distorted δ-Pu (not its usual form, antiferromagnetic in r²SCAN+rVV10, unlike the real metal) and Cl₂ molecules.", "Our list of phases has no other structure of this formula, so none was compared.", "A partly filled 5f shell has several states in r²SCAN, and a calculation can end in one that is up to 0.1 eV per atom above the lowest, with another gap and another ranking of the magnetic orders.", "The moments on plutonium are the spins alone, without the orbital moment, which opposes the spin and is usually as large or larger. The real moments on plutonium, and their order, may be quite different, or they may vanish. With five 5f electrons plutonium's real moment is about 1 μB at most, and with six it is zero, so a larger spin here doesn't mean a larger real moment.", "Plutonium has no stable isotope, so this crystal is radioactive.", "With spin–orbit coupling a gap in r²SCAN+rVV10 is usually too narrow, so it needn't be nearer the real one than the gap without.", "r²SCAN+rVV10 can choose the wrong magnetic order, or give one to a crystal that really has none."], "caution": "Some of these results are doubtful; see the notes after them.", "values": {"formation_energy_eV_per_atom": -2.37, "energy_above_hull_meV_per_atom": 54, "cohesive_energy_eV_per_atom": 3.8, "band_gap_eV": 1.05, "gap_is_direct": true, "least_direct_gap_eV": 1.05, "density_g_per_cm3": 2.81, "volume_Å3_per_atom": 33.97, "magnetic_order": "ferromagnetic", "kind_of_order_is_decided_in_this_method": false, "net_moment_μB_per_formula_unit": 5.0, "formation_energy_with_spin_orbit_eV_per_atom": -2.359, "band_gap_with_spin_orbit_eV": 0.9, "dimensions_of_bonding": 3, "is_polar": false, "nearest_neighbours_Å": {"Pu–Cl": 2.72, "K–Cl": 3.07}, "neighbours": {"K": "6 Cl at 3.07 to 3.16 Å", "Pu1": "6 Cl at 2.72 Å [PuCl₆ octahedron]", "Pu2": "6 Cl at 2.73 Å [PuCl₆ octahedron, angles 86 to 94°]", "Cl1": "1 Pu at 2.73 Å and 3 K (1 at 3.08 and 2 at 3.16 Å)", "Cl2": "1 Pu at 2.72 Å and 3 K (1 at 3.07, 1 at 3.10 and 1 at 3.14 Å)"}, "lowest_mixture_of_other_formulas": [{"formula": "K2PuCl5", "space_group": "Pnma", "share_of_atoms": 0.8, "formation_energy_eV_per_atom": -2.459, "structure_is_from": "the Materials Project"}, {"formula": "KCl", "space_group": "Fm-3m", "share_of_atoms": 0.2, "formation_energy_eV_per_atom": -2.288, "structure_is_from": "the Materials Project"}], "energy_above_that_mixture_meV_per_atom": 54}, "structure": {"cell": {"a": 12.527, "c": 14.996}, "sites": [["K", "18f", 0.0483, 0.2708, 0.2048], ["Pu", "3a", 0, 0, 0], ["Pu", "3b", 0, 0, 0.5], ["Cl", "18f", 0.0178, 0.1921, 0.4021], ["Cl", "18f", 0.0317, 0.1864, 0.8899]], "relaxed_in": "r²SCAN+rVV10", "before_relaxation": {"source": "a calculated one from the Alexandria database", "space_group": "R-3", "cell": {"a": 12.829, "c": 15.221}, "sites": [["K", "18f", 0.0453, 0.2703, 0.2049], ["Pu", "3a", 0, 0, 0], ["Pu", "3b", 0, 0, 0.5], ["Cl", "18f", 0.0239, 0.1917, 0.4043], ["Cl", "18f", 0.0293, 0.1817, 0.8908]]}}, "notes_on_the_results": {"notes": ["The magnetic order is undecided, since the lowest states are too close to rank with confidence.", "A distortion to a lower symmetry strains the crystal by up to 0.2% and shifts atoms by up to 0.01 Å, which is averaged out in the structure that is given.", "The band gap is direct, at the zone-boundary point k = (0.5, 0.5, 0). Both edges of the gap belong to the majority spin. r²SCAN puts the filled 5f levels of plutonium too high and the empty ones too low, so the real gap may be much wider than r²SCAN's, as it was by 1.5 to 2 eV in our tests of three dioxides. Here k is in the reciprocal axes of the conventional cell."]}, "run_times": {"relaxation_and_ground_state": ["The learned potential PET-OMat, first guess at the structure, which DFT may not use (20 atoms): 8 s on 4 vCPUs (AMD EPYC).", "r²SCAN+rVV10 single point, 14 runs (spin-polarised): from 31 s (20 atoms, 32 k-points, light settings) to 24 min (40 atoms, 16 k-points, light settings) on 16 vCPUs (Intel Xeon), summing to 1.8 h.", "r²SCAN+rVV10 relaxation, 2 runs (spin-polarised): 7.6 min (20 atoms, 54 k-points, 7 steps) and 20 min (40 atoms, 16 k-points, 4 steps) on 16 vCPUs (Intel Xeon).", "r²SCAN+rVV10 single point with band energies, 3 runs (20 atoms, spin-polarised): from 3.0 min (12 k-points, bands at 19 k-points) to 7.3 min (54 k-points, bands at 68 k-points) on 16 vCPUs (Intel Xeon), summing to 16 min.", "r²SCAN+rVV10+SOC single point with band energies, 2 runs (20 atoms, 12 k-points): 17 min (bands at 19 k-points) and 40 min (with a search for the band edges over many further k-points) on 16 vCPUs (Intel Xeon).", "Together these used 55 vCPU-hours."]}}